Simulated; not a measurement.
{"formula": "K2TlAsF6", "space_group": "P1", "property": "Bader charges", "method": {"name": "r²SCAN, with Bader's analysis of the density", "program": "our DFT code", "known_error": "In our tests on over 100 crystals, our DFT code's and VASP's mean charges of an element differed by 0.01 e in the median, and by about 0.3 e at most, in perchlorates, where our DFT code's match a calculation with all the electrons."}, "notes": ["Sites are numbered by element in the order of the structure's list, and are given only where an element's atoms differ by 0.05 e or more.", "A Bader charge is not an oxidation state: in a salt it's usually smaller, and in an alloy it also counts how the atoms share the space.", "Our own script averages the atoms' charges, and gives any maximum of the density on a bond between two like atoms of a non-metal or metalloid to those atoms.", "The values leave out spin–orbit coupling.", "The remaining notes are on the crystal's structure and ground state.", "Without spin–orbit coupling, the gap in r²SCAN of a halide of Tl or Pb is typically about 10% too narrow.", "With spin–orbit coupling a gap in r²SCAN is usually too narrow, so it needn't be nearer the real one than the gap without."], "caution": "The crystal's structure or ground state is in some doubt; see the notes after the results.", "values": {"mean_charges_e": {"K": 0.9, "Tl": 0.82, "As": 2.03, "F": -0.77}, "charges_of_unlike_sites_e": {"F1": -0.78, "F2": -0.78, "F3": -0.77, "F4": -0.77, "F5": -0.73, "F6": -0.81}, "mean_basin_volumes_Å3": {"K": 20.7, "Tl": 32.5, "As": 15.1, "F": 16.6}}, "structure": {"cell": {"a": 6.003, "b": 6.245, "c": 6.24, "alpha": 66.31, "beta": 89.42, "gamma": 64.98}, "sites": [["K", "1a", 0, 0, 0], ["K", "1a", 0.4433, 0.0232, 0.4697], ["Tl", "1a", 0.7383, 0.5326, 0.2168], ["As", "1a", 0.2048, 0.5211, 0.7158], ["F", "1a", 0.0808, 0.3168, 0.611], ["F", "1a", 0.1646, 0.3205, 0.0437], ["F", "1a", 0.3232, 0.6367, 0.4169], ["F", "1a", 0.3884, 0.6483, 0.8454], ["F", "1a", 0.4962, 0.2329, 0.7989], ["F", "1a", 0.8124, 0.1068, 0.3416]], "relaxed_in": "r²SCAN", "starting_structure": "a calculated one from the Alexandria database"}, "ground_state": {"method": "r²SCAN", "program": "our DFT code", "energy_above_hull_meV_per_atom": 63, "magnetic_order": "none"}, "notes_on_the_results": {"notes": ["The remaining notes are on the crystal's structure and ground state.", "The crystal's relaxation moved far from the starting structure."]}, "run_times": {"this_property": ["Our DFT code, r²SCAN single point with Bader charges (10 atoms, 6×6×6 k-mesh): 17 s on 16 vCPUs (Intel Xeon)."]}}